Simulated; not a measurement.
{"formula": "KLi2(OH)3", "space_group": "P2_1/m", "property": "dielectric response", "method": {"name": "r²SCAN perturbation theory for the field, and r²SCAN+rVV10 finite displacements for the vibrations, at 0 K", "program": "dft"}, "notes": ["Harmonic stretches of bonds to H lie several per cent above the real ones.", "Any group that turns in the real crystal, and would add to the static permittivity, is held here in one orientation.", "The indices and the reflectance, at normal incidence, hold well below the gap and above the vibrations, and the polarisability is by Clausius and Mossotti's relation. A single permittivity is a mean over directions, and the single index and the reflectance follow from the mean electronic permittivity. The principal indices are listed lowest first, and the birefringence is their spread.", "Tensors have x along a and y in the plane of a and b, and a Born tensor is that of the atom at its site's listed position, with a row for each direction of the field. An element's sites are numbered in the structure's order.", "The listed frequencies are harmonic, at Γ and transverse, with each degenerate set given once. Stability away from Γ wasn't calculated.", "The remaining notes are on the crystal's structure and ground state.", "The gap in r²SCAN+rVV10 is typically 20 to 30% too narrow, by our tests."], "caution": "The crystal's structure or ground state is in some doubt; see the notes after the results.", "structure": {"cell": {"a": 5.663, "b": 5.034, "c": 5.946, "beta": 102.48}, "sites": [["K", "2e", 0.1579, 0.25, 0.2734], ["Li", "4f", 0.3487, 0.0043, 0.8156], ["O", "2e", 0.0881, 0.25, 0.7967], ["O", "2e", 0.6182, 0.25, 0.9207], ["O", "2e", 0.6763, 0.25, 0.4203], ["H", "2e", 0.6135, 0.25, 0.5586], ["H", "2e", 0.7806, 0.25, 0.8906], ["H", "2e", 0.9687, 0.25, 0.6518]], "relaxed_in": "r²SCAN+rVV10", "starting_structure": "a calculated one from the Materials Project"}, "values": {"static_permittivity": 7.66, "electronic_permittivity": 2.41, "ionic_permittivity": 5.25, "refractive_index": 1.55, "principal_refractive_indices": [1.539, 1.555, 1.566], "birefringence": 0.028, "reflectance_below_the_gap": 0.047, "electronic_polarisability_Å3_per_formula_unit": 6.32, "static_permittivity_tensor": [[7.99, 0, 0.71], [0, 7.19, 0], [0.71, 0, 7.8]], "electronic_permittivity_tensor": [[2.45, 0, 0.01], [0, 2.37, 0], [0.01, 0, 2.42]], "born_charges_e": [{"site": "K", "mean": 1.16, "tensor": [[1.12, 0, 0.01], [0, 1.18, 0], [0, 0, 1.16]]}, {"site": "Li", "mean": 0.96, "tensor": [[0.96, 0.02, 0.02], [0.02, 0.98, 0.02], [0, 0.02, 0.94]]}, {"site": "O1", "mean": -1.47, "tensor": [[-1.7, 0, -0.03], [0, -1.35, 0], [-0.05, 0, -1.37]]}, {"site": "O2", "mean": -1.45, "tensor": [[-1.5, 0, 0.02], [0, -1.35, 0], [0.11, 0, -1.51]]}, {"site": "O3", "mean": -1.43, "tensor": [[-1.39, 0, -0.15], [0, -1.36, 0], [-0.21, 0, -1.54]]}, {"site": "H1", "mean": 0.38, "tensor": [[0.3, 0, 0.03], [0, 0.35, 0], [0.04, 0, 0.48]]}, {"site": "H2", "mean": 0.47, "tensor": [[0.72, 0, -0.11], [0, 0.3, 0], [-0.13, 0, 0.38]]}, {"site": "H3", "mean": 0.44, "tensor": [[0.53, 0, 0.21], [0, 0.28, 0], [0.23, 0, 0.51]]}], "infrared_active_frequencies_cm-1": [121, 134, 143, 194, 231, 243, 269, 359, 370, 378, 421, 481, 504, 541, 568, 656, 690, 811, 846, 918, 1102, 3503, 3553, 3736], "permittivity_that_each_adds": [1.13, 0.99, 1.18, 0.23, 0.2, 0.05, 0.01, 0.0, 0.09, 0.11, 0.02, 0.39, 0.34, 0.21, 0.01, 0.01, 0.11, 0.0, 0.05, 0.06, 0.0, 0.01, 0.01, 0.0], "other_optical_frequencies_cm-1": [101, 102, 108, 140, 150, 214, 240, 257, 260, 310, 332, 348, 366, 449, 479, 512, 581, 614, 692, 727, 851, 856, 919, 1090, 3503, 3546, 3735], "highest_polar_longitudinal_frequency_cm-1": 3746}, "ground_state": {"method": "r²SCAN+rVV10", "program": "dft", "energy_above_hull_meV_per_atom": 0, "magnetic_order": "none"}, "notes_on_the_results": {"notes": ["Of the 5.25 that the ions add to the mean permittivity, 1.18 comes from the vibration at 143 cm⁻¹ (kinetic energy 59% K and 37% O), 1.13 from that at 121 cm⁻¹ (62% K and 31% O) and 0.99 from that at 134 cm⁻¹ (60% K and 31% O). The polar vibrations' mean frequency, weighted by what each adds and taken over inverse squares, is 159 cm⁻¹.", "The lowest optical vibration's kinetic energy is 91% K, and the highest one's 94% H.", "The structure's symmetry forbids piezoelectricity.", "The remaining notes are on the crystal's structure and ground state.", "Learned potentials relaxed some other structures of this formula and put them higher, and DFT didn't calculate them, so one may still be lower."], "on_the_method": {"known_error": "In our tests against measurements, in r²SCAN, electronic permittivities of main-group and closed-shell compounds were typically 4% too high (65 crystals), and static ones under 20 were 4% off (85, mostly measured at room temperature), but no tested crystal was molecular or hydrogen-bonded."}}, "run_times": {"this_property": ["r²SCAN+rVV10 finite-difference Γ-point phonons with their ground state (18 atoms, 60 k-points): 69 s on 16 vCPUs (AMD EPYC).", "r²SCAN DFPT permittivity and Born charges with their ground state (18 atoms, 60 k-points, further k-points of its own for the field's response): 10 s on 16 vCPUs (AMD EPYC).", "Together these used 21 vCPU-minutes."]}}